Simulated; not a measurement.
{"formula": "V5CoPt4", "space_group": "P4/mmm", "property": "relaxed structure and formation energy", "method": {"name": "r²SCAN", "program": "dft", "known_error": "On magnetic metals in our tests, it missed measured formation enthalpies by 0.08 eV per atom and volumes by 2% on average. Its competing phases and elements may have used any of our builds. Put on one zero, their energies agreed within 0.13 meV per atom in nine of ten, but about one magnetic run in fifty ended in another state."}, "notes": ["A learned potential took the relaxation's first steps, and DFT finished it. No distortion of lower symmetry was looked for, except any that an order of spins or orbitals brings, so the crystal may be unstable against one.", "The values with spin–orbit coupling rest on a further run, with no atom moved and the spins started along c. All the others leave it out.", "The hull is built from a list of measured and predicted phases of these elements, in the same method. Most of those were relaxed by a learned potential and then loosely by DFT, which in a few left the potential's cell as it was.", "In our tests the cohesive energies of 22 transition metals missed by 0.4 eV per atom on average, and a compound carries its elements' errors in proportion.", "The states at the Fermi level are averaged over about 0.1 eV.", "A label such as V1 counts that element's sites, in the structure's order.", "The formation energy is relative to bcc V, ferromagnetic fcc Co (lower in r²SCAN than its usual form) and fcc Pt.", "Our list of phases has no other structure of this formula, so none was compared.", "r²SCAN puts the magnetic metals Cr, Fe and Co too low in energy beside many of their compounds, so one that has been made can seem unstable, most of all where that element is among its competing phases. In our tests, the formation energies of CoSb, Co₂P, Zr₂Co, HfCo₂, FeGe, FeSi and Cr₃Si lay about 0.1 to 0.2 eV per atom above measured ones, but those of Pt's alloys with Cr or Fe (CrPt₃, FePt, FePt₃ and Fe₃Pt) lay about as far below.", "r²SCAN can give a metal moments that are too large, or that the real one lacks, and can choose the wrong order."], "values": {"formation_energy_eV_per_atom": -0.516, "energy_above_hull_meV_per_atom": 58, "cohesive_energy_eV_per_atom": 5.6, "band_gap_eV": 0.0, "states_at_fermi_level_per_eV_per_atom": 0.69, "unenhanced_sommerfeld_coefficient_mJ_per_K2_per_mol_of_atoms": 1.62, "density_g_per_cm3": 13.21, "volume_Å3_per_atom": 13.75, "magnetic_order": "antiferromagnetic", "kind_of_order_is_decided_in_this_method": true, "net_moment_μB_per_formula_unit": 0.0, "formation_energy_with_spin_orbit_eV_per_atom": -0.513, "band_gap_with_spin_orbit_eV": 0.0, "states_at_fermi_level_with_spin_orbit_per_eV_per_atom": 0.69, "dimensions_of_bonding": 3, "is_polar": false, "nearest_neighbours_Å": {"V–Co": 2.53, "Pt–Pt": 2.7, "V–V": 2.7}, "neighbours": {"V1": "4 V at 2.70 Å and 8 Pt at 2.73 Å [cuboctahedron]", "V2": "4 V at 2.70 Å and 8 Pt (4 at 2.71 and 4 at 2.72 Å) [cuboctahedron]", "V3": "4 Co at 2.53 Å, 4 V at 2.70 Å and 4 Pt at 2.74 Å [cuboctahedron]", "Co": "8 V at 2.53 Å and 4 Co at 2.70 Å [cuboctahedron]", "Pt1": "4 Pt at 2.70 Å and 8 V (4 at 2.72 and 4 at 2.73 Å) [cuboctahedron]", "Pt2": "4 Pt at 2.70 Å and 8 V (4 at 2.71 and 4 at 2.74 Å) [cuboctahedron]"}, "shortest_distances_of_other_pairs_Å": {"Co–Pt": 3.63}, "lowest_mixture_of_other_formulas": [{"formula": "VPt", "space_group": "Pmma", "share_of_atoms": 0.8, "formation_energy_eV_per_atom": -0.678, "structure_is_from": "the Materials Project"}, {"formula": "VCo", "space_group": "Pm-3m", "share_of_atoms": 0.2, "formation_energy_eV_per_atom": -0.155, "structure_is_from": "the Materials Project"}], "energy_above_that_mixture_meV_per_atom": 58}, "structure": {"cell": {"a": 2.699, "c": 18.881}, "sites": [["V", "1a", 0, 0, 0], ["V", "2g", 0, 0, 0.2058], ["V", "2g", 0, 0, 0.4121], ["Co", "1d", 0.5, 0.5, 0.5], ["Pt", "2h", 0.5, 0.5, 0.103], ["Pt", "2h", 0.5, 0.5, 0.3078]], "relaxed_in": "r²SCAN", "before_relaxation": {"source": "a calculated one from the Alexandria database", "space_group": "P4/mmm", "cell": {"a": 2.689, "c": 19.116}, "sites": [["V", "1a", 0, 0, 0], ["V", "2g", 0, 0, 0.2057], ["V", "2g", 0, 0, 0.4119], ["Co", "1d", 0.5, 0.5, 0.5], ["Pt", "2h", 0.5, 0.5, 0.1026], ["Pt", "2h", 0.5, 0.5, 0.3071]]}}, "run_times": {"relaxation_and_ground_state": ["The learned potential PET-OMat, first guess at the structure, which DFT may not use (10 atoms): 9 s on 4 vCPUs (AMD EPYC).", "r²SCAN single point, 25 runs: from 12 s (10 atoms, 242 k-points, spin-polarised, light settings) to 2.0 min (20 atoms, 121 k-points, spin-polarised, light settings) on 4 vCPUs, summing to 21 min.", "r²SCAN single point, 15 runs (spin-polarised): from 16 s to 51 s (both of those: 20 atoms, 128 k-points, light settings) on 16 vCPUs, summing to 7.3 min.", "r²SCAN relaxation, 6 runs (spin-polarised): from 12 s (10 atoms, 288 k-points, 5 steps) to 3.8 min (20 atoms, 168 k-points, 8 steps) on 16 vCPUs, summing to 5.4 min.", "r²SCAN single point, 2 runs (20 atoms, 128 k-points, spin-polarised, light settings): 38 to 68 s each on 16 vCPUs.", "r²SCAN single point with band energies (20 atoms, 324 k-points, bands at 186 k-points, spin-polarised): 42 s on 16 vCPUs (AMD EPYC).", "r²SCAN single point with density of states (20 atoms, 98 k-points, 784-point k-mesh for the density of states, spin-polarised): 37 s on 16 vCPUs (AMD EPYC).", "r²SCAN+SOC single point with density of states (20 atoms, 98 k-points, 784-point k-mesh for the density of states): 2.8 min on 16 vCPUs (AMD EPYC).", "Together these used 6.4 vCPU-hours."]}}